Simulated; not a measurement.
{"formula": "Ti4Ir3", "space_group": "P-1", "property": "Mössbauer parameters", "of": {"nucleus": "193Ir"}, "method": {"name": "r²SCAN", "program": "dft", "known_error": "These runs use's own PAW data, which differ from the ground state's."}, "notes": ["Spin–orbit coupling is left out, which can move the gradients at and beside Ir. In our tests it moved some heavy elements' by next to nothing, and Bi's in Bi₂Se₃ by over half."], "structure": {"cell": {"a": 5.37, "b": 6.81, "c": 6.872, "alpha": 113.33, "beta": 102.47, "gamma": 104.39}, "sites": [["Ti", "1a", 0, 0, 0], ["Ti", "1d", 0.5, 0, 0], ["Ti", "2i", 0.0699, 0.28, 0.432], ["Ti", "2i", 0.198, 0.8639, 0.2944], ["Ti", "2i", 0.3509, 0.4311, 0.1447], ["Ir", "2i", 0.1397, 0.5681, 0.8537], ["Ir", "2i", 0.3189, 0.1562, 0.7311], ["Ir", "2i", 0.433, 0.7153, 0.577]], "relaxed_in": "r²SCAN", "starting_structure": "a calculated one from the Alexandria database"}, "values": {"sites": {"Ir1": {"isomer_shift_mm_per_s": 1.41, "quadrupole_splitting_mm_per_s": -1.71, "Vzz_1e21_V_per_m2": -10.6, "asymmetry": 0.53, "Vzz_axis": "at 57° to its shortest bond (to Ti)"}, "Ir2": {"isomer_shift_mm_per_s": 1.58, "quadrupole_splitting_mm_per_s": 1.48, "Vzz_1e21_V_per_m2": 8.95, "asymmetry": 0.69, "Vzz_axis": "at 55° to its shortest bond (to Ti)"}, "Ir3": {"isomer_shift_mm_per_s": 1.35, "quadrupole_splitting_mm_per_s": 0.55, "Vzz_1e21_V_per_m2": 3.32, "asymmetry": 0.69, "Vzz_axis": "at 33° to its shortest bond (to Ti)"}}, "mean_isomer_shift_mm_per_s": 1.45}, "ground_state": {"method": "r²SCAN", "program": "dft", "energy_above_hull_meV_per_atom": 22, "magnetic_order": "none"}, "notes_on_the_results": {"notes": ["The parameters are for atoms at rest. Velocities are for the γ ray of 73 keV. The splitting has the sign of eQVzz, for the ground level's tabulated quadrupole moment Q of +751 mb (Stone, IAEA, INDC(NDS)-0833, 2021). A site's number counts its element's sites in the structure's order.", "By Löwdin's projections in the DFT code, Ir1's d orbitals hold 7.99 electrons, and dxy + dx²−y² − (dxz + dyz)/2 − dz² is −0.01, with z along the axis of Vzz; Ir2's d orbitals hold 8.00 electrons, and dxy + dx²−y² − (dxz + dyz)/2 − dz² is +0.08, with z along the axis of Vzz; Ir3's d orbitals hold 7.99 electrons, and dxy + dx²−y² − (dxz + dyz)/2 − dz² is +0.01, with z along the axis of Vzz. These counts move charge from anions to cations, so they compare only between sites with like neighbours, and to about 0.03 electron. A positive imbalance makes Vzz more positive, but uneven p orbitals, which aren't counted, often outweigh it.", "The isomer shift is against Ir metal, from the density at the nucleus by a straight line that is fitted to the measured shifts of 7 sites. So few sites make the known error itself unsure, and five of them are complex ions, which we calculated in salts of our own choice."]}, "run_times": {"this_property": ["r²SCAN single point with electric field gradients (14 atoms, 960 k-points): 2.0 min on 16 vCPUs (Intel Xeon).", "r²SCAN single point with electric field gradients on a coarser k-mesh as a check (14 atoms, 441 k-points): 69 s on 16 vCPUs (Intel Xeon).", "r²SCAN single point (14 atoms, 441 k-points): 39 s on 16 vCPUs (AMD EPYC).", "Together these used 62 vCPU-minutes."]}}